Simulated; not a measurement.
{"formula": "CaAu4In", "space_group": "Cmcm", "property": "Mössbauer parameters", "of": {"nucleus": "197Au"}, "method": {"name": "r²SCAN", "program": "dft", "known_error": "Those of linear gold(I) were 11 to 38% too small, and those of square-planar gold(III) up to 1.9 mm/s off, most of all where the measured one is near zero."}, "notes": ["Spin–orbit coupling is left out, which can move the gradients at and beside Au and In. In our tests it moved some heavy elements' by next to nothing, and Bi's in Bi₂Se₃ by over half.", "Where the asymmetry is near 1, the signs and Vzz's axis say little.", "The line was fitted to shifts from −1.47 to +2.45 mm/s, so one outside that range may be further off."], "caution": "Some of these results are doubtful; see the notes after them.", "values": {"sites": {"Au1": {"isomer_shift_mm_per_s": null, "quadrupole_splitting_mm_per_s": 2.15, "Vzz_1e21_V_per_m2": 19.1, "asymmetry": 0.6, "Vzz_axis": "at 63° to its shortest bond (to Au)"}, "Au2": {"isomer_shift_mm_per_s": null, "quadrupole_splitting_mm_per_s": 0.85, "Vzz_1e21_V_per_m2": 7.54, "asymmetry": 0.65, "Vzz_axis": "along b (along its bonds to Ca and In)"}, "Au3": {"isomer_shift_mm_per_s": null, "quadrupole_splitting_mm_per_s": 1.33, "Vzz_1e21_V_per_m2": 11.1, "asymmetry": 0.9, "Vzz_axis": "along a"}}}, "structure": {"cell": {"a": 4.055, "b": 18.335, "c": 6.746}, "sites": [["Ca", "4c", 0, 0.403, 0.25], ["Au", "4a", 0, 0, 0], ["Au", "4c", 0, 0.5657, 0.25], ["Au", "8f", 0, 0.1554, 0.0445], ["In", "4c", 0, 0.741, 0.25]], "relaxed_in": "r²SCAN", "starting_structure": "a calculated one from the Alexandria database"}, "ground_state": {"method": "r²SCAN", "program": "dft", "energy_above_hull_meV_per_atom": 44, "magnetic_order": "none"}, "notes_on_the_results": {"notes": ["The parameters are for atoms at rest. Velocities are for the γ ray of 77.3 keV. The splitting has the sign of eQVzz, for the ground level's tabulated quadrupole moment Q of +547 mb (Stone, IAEA, INDC(NDS)-0833, 2021). A site's number counts its element's sites in the structure's order.", "At Au1 the isomer shift comes out as +2.27 mm/s.", "At Au2 the isomer shift comes out as +1.36 mm/s.", "At Au2, a coarser mesh of k-points changes the quadrupole splitting by 0.05 mm/s.", "At Au3 the isomer shift comes out as +3.95 mm/s.", "By Löwdin's projections in the DFT code, Au1's d orbitals hold 9.73 electrons, and dxy + dx²−y² − (dxz + dyz)/2 − dz² is −0.01, with z along the axis of Vzz; Au2's d orbitals hold 9.73 electrons, and dxy + dx²−y² − (dxz + dyz)/2 − dz² is +0.01, with z along the axis of Vzz; Au3's d orbitals hold 9.69 electrons, and dxy + dx²−y² − (dxz + dyz)/2 − dz² is −0.02, with z along the axis of Vzz. These counts move charge from anions to cations, so they compare only between sites with like neighbours, and to about 0.03 electron. A positive imbalance makes Vzz more positive, but uneven p orbitals, which aren't counted, often outweigh it.", "The isomer shift is against a source in Pt, from the density at the nucleus by a straight line that is fitted to the measured shifts of 12 sites. It misses those by nearly a fifth of their range, so the shift isn't given as a value."]}, "run_times": {"this_property": ["r²SCAN single point with electric field gradients (12 atoms, 864 k-points): 2.4 min on 4 vCPUs (Intel Xeon).", "r²SCAN single point with electric field gradients on a coarser k-mesh as a check (12 atoms, 360 k-points): 52 s on 4 vCPUs (Intel Xeon).", "r²SCAN single point (12 atoms, 360 k-points): 18 s on 16 vCPUs (Intel Xeon).", "Together these used 18 vCPU-minutes."]}}